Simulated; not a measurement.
{"film": "amorphous In–Ga–Zn oxide (In:Ga:Zn = 1:2:1)", "defect": "an oxygen vacancy", "method": "Plane-wave PAW DFT in VASP 6.6.1, with the potentials In_d, Ga_d_GW, Zn, O and H, at 450 eV, in a periodic amorphous cell of about 72 metal atoms, made self-consistent at the one k-point (¼, ¼, ¼). Each run begins with a rough one in PBEsol, which in a charged cell gives a BRMIX warning, as it starts from neutral atoms. Every run is a single point at a structure that r²SCAN relaxed in our DFT code, in a cell that a learned potential had quenched. A defect's structure is a minimum from a search about one site. It needn't be the lowest there, nor its charge the stable one. The cell has one defect for about 100 O, and a uniform background cancels any charge. Its O are matched to the perfect film's by the least movement, which also names any vacant site, and a distance from the defect is from the nearest of that site and its H. r²SCAN and LAK are meta-GGAs, and HSE06 is a screened hybrid. A quadrupole coupling, as NMR sees it, is C_Q = eQV_zz/h, where V_zz is the largest principal value in size of the electric field gradient at the nucleus, with the atoms at rest and no spin. η is that tensor's asymmetry, from 0 to 1, and near 1 the sign of C_Q means little. Q is 2.85783 for ²H, −25.58 for ¹⁷O, 772 for ¹¹⁵In, 107 for ⁷¹Ga and 122 for ⁶⁷Zn, in mb (Pyykkö, Mol. Phys. 116, 1328, 2018), the last good to 8%. The cores are frozen, so their polarisation is left out. The atoms described are any H, any hydroxyl's O, the nearest metal to any H on metal and, where electrons are trapped, the nearby metal or pair of metals whose spheres gain most s electrons in r²SCAN. Beside an H, those must also match the metals that hold the electrons in our DFT code. If that leaves no O or no metal, the most changed one is added, which is that within 4 Å whose 1s level the defect moves most, up or down. In, Ga and Zn count as bonded to O within 2.65, 2.35 and 2.5 Å, and to H within 2.45, 2.2 and 2.25, and H to O within 1.3.", "film's_making": "The film is modelled by 8 cubic, periodic and stoichiometric cells of 171 atoms, with no surface and no hydrogen of their own. A learned potential cooled each from a melt, at 10 K/ps from 1,900 to 700 K, at no pressure. r²SCAN relaxed the cells to zero pressure, though a cube keeps a shear stress of about 1 GPa, and aged them: it put a vacancy (neutral, and +2) or a proton at each O, or a hydride beside each metal atom, relaxed, undid that and relaxed again, and kept any form that was over 0.04 eV lower with no O–O or metal–metal bond. A wider search can still find lower ones. A sputtered or ALD film isn't made so, and its structure may differ.", "known_errors": "Against PySCF's r²SCAN with all electrons in 11 small molecules, the gradients at In, Ga and Zn were on average 10 to 12% too small with the usual potentials, and 2 to 4% with semicore ones, which free the next s and p shells. With either they were about 4% too small at O, and 3% too large at H. In four cells of amorphous InGaZnO₄, semicore potentials raised In's by 10%, Ga's by 9% and Zn's by 4%. No value here is corrected for that. In five defects' cells with the usual potentials, a cutoff of 600 eV or four k-points moved an element's in r²SCAN by under 1% on average. No larger cell was tried, and no second code has repeated a film.", "lab_check": "Against seven measured couplings of Zn, Ga and O in crystalline oxides and hydroxides, r²SCAN's median miss was 20%, which misses our bar of 15%, LAK's 20% and HSE06's 18%. r²SCAN's were 20 to 26% too small at three Ga, 43% at the one Zn, and up to 17% too large at three O. With semicore potentials, which we tried afterwards, its median miss was 18%. We found none at In or H, or in a film.", "series": "Quadrupole couplings: oxygen vacancies in amorphous In–Ga–Zn oxide (In:Ga:Zn = 1:2:1)", "cell": {"name": "cell 8, site 122", "atoms_with_no_defect": "In18 Ga36 Zn18 O99", "side_Å": 12.93, "film's_density_g/cm³": 5.66}, "charge": "+2", "metals_about_the_vacant_site_in_the_perfect_film": "InGa2", "atoms_within_4_Å_of_the_defect_or_described_below,_by_their_numbers_in_this_cell,_xyz_in_Å": "the vacant site: 0.00 0.00 0.00; O 150: -1.61 -0.55 -1.04; Ga 29: 1.60 1.29 -0.50; Ga 34: -0.88 -2.12 -0.49; O 95: 1.23 2.08 1.16; O 115: 1.85 -0.02 -1.96; O 149: -2.37 0.38 1.51; O 106: 0.64 -2.95 0.10; O 118: 0.95 2.64 -1.51; In 12: -3.15 0.71 -0.33; O 155: -0.15 0.81 3.16; O 111: -1.58 -2.60 1.27; O 160: -2.08 2.36 -1.17; In 16: -1.50 2.10 2.27; Ga 26: 1.56 1.36 2.86; Ga 22: -0.65 2.57 -2.40; Ga 32: -2.56 -1.30 2.23; O 158: 3.45 1.23 -0.40; O 125: -0.40 1.10 -3.52; O 102: -1.31 -2.74 -2.16; Ga 27: 1.05 -0.01 -3.63; Ga 28: -2.59 -1.19 -2.58", "about_this_form": ["This form is a minimum in r²SCAN, but not in HSE06. Relaxing it in HSE06 in our DFT code led to another structure, with a move of 0.5 Å. All values here, HSE06's included, are at r²SCAN's structure.", "The film doesn't go back once this defect is undone, so its changes include a lasting rearrangement."], "nuclei": [{"nucleus": "¹⁷O of atom 111", "is": "the most changed O within 4 Å", "neighbours_(and_how_many_O_each_metal_has)": "Ga at 1.89 Å (4 O), Ga at 1.94 Å (5 O), Ga at 1.95 Å (4 O)", "from_the_defect_Å": 3.29, "in_the_perfect_film": "Ga at 1.85 Å (4 O), Ga at 1.90 Å (5 O), Ga at 2.05 Å (5 O)", "moved_from_there_Å": 0.39, "in_the_perfect_film_in_r²SCAN": {"C_Q_MHz": 5.89, "η": 0.89}, "C_Q_MHz": {"r²SCAN": 5.85, "LAK": 5.47, "HSE06": 6.07}, "η": {"r²SCAN": 0.51, "LAK": 0.51, "HSE06": 0.52}}, {"nucleus": "⁷¹Ga of atom 29", "is": "the most changed metal within 4 Å", "neighbours": "O at 1.81, 1.86, 1.88 and 1.98 Å; nearest metal Ga at 2.78 Å", "from_the_defect_Å": 2.11, "in_the_perfect_film": "O at 1.83, 1.86, 1.88, 1.98 and 2.22 Å; nearest metal Ga at 2.80 Å", "moved_from_there_Å": 0.43, "in_the_perfect_film_in_r²SCAN": {"C_Q_MHz": -20.5, "η": 0.82}, "C_Q_MHz": {"r²SCAN": 32.9, "LAK": 32.7, "HSE06": 34.0}, "η": {"r²SCAN": 0.26, "LAK": 0.27, "HSE06": 0.25}}], "other_atoms_within_4_Å": {"columns": "the atom (and its neighbours), its distance from the defect in Å, C_Q in MHz in the perfect film in r²SCAN, the same here in r²SCAN, LAK and HSE06, and η here in r²SCAN", "rows": ["O 150 (InGa2, was InGa2Zn) 2.00 -2.07 -3.78 -3.64 -3.88 0.41", "Ga 34 (4 O, was 5 O) 2.35 -10.4 34.5 34.4 35.6 0.66", "O 95 (Ga2Zn, was InGa2Zn) 2.68 2.26 5.44 5.24 5.55 0.75", "O 115 (Ga3) 2.70 -2.75 -4.52 -4.33 -4.64 0.93", "O 149 (In2Ga) 2.84 4.79 5.81 5.35 6.06 0.80", "O 106 (Ga3) 3.02 5.71 4.96 4.62 5.13 0.68", "O 118 (Ga2Zn) 3.19 5.55 6.07 5.74 6.22 0.49", "In 12 (5 O) 3.24 -291 331 328 344 0.69", "O 155 (InGaZn) 3.27 3.24 4.25 3.92 4.44 0.54", "O 160 (InGa2, was In2Ga2) 3.35 -4.02 4.83 4.52 5.06 0.85", "In 16 (4 O, was 6 O) 3.44 203 -235 -232 -252 0.11", "Ga 26 (4 O) 3.52 23.1 25.8 25.7 26.4 0.40", "Ga 22 (4 O) 3.57 -15.3 -9.5 -9.4 -9.8 0.16", "Ga 32 (4 O) 3.64 -14.3 16.2 16.3 16.9 0.92", "O 158 (Ga2Zn) 3.68 4.15 3.97 3.65 4.19 0.07", "O 125 (InGa2) 3.71 5.63 5.26 4.83 5.54 0.74", "O 102 (InGa2) 3.73 5.34 4.69 4.42 4.87 0.72", "Ga 27 (4 O) 3.78 20.6 15.4 15.4 16.1 0.64", "Ga 28 (5 O) 3.84 -18.6 -17.8 -18.0 -18.6 0.51"]}, "run_times": ["r²SCAN ground state, with core levels and field gradients, in VASP, 2 runs (170 to 171 atoms): 720 to 829 s each on 16 vCPUs (AMD EPYC, Intel Xeon).", "LAK ground state, with core levels and field gradients, in VASP (170 atoms): 785 s on 16 vCPUs (Intel Xeon).", "HSE06 ground state, with core levels and field gradients, in VASP (170 atoms): 4,194 s on 16 vCPUs (AMD EPYC)."]}